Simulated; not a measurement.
{"formula": "HgCdCl2", "space_group": "R-3m", "property": "band gap", "method": {"name": "HSE06, without phonons or spin–orbit coupling, but for the values that name the coupling", "program": "dft", "known_error": "In our tests on 150 semiconductors to which it gave 1 to 4 eV, HSE06 missed the measured gap by 0.3 eV on average, and was up to about 1 eV too narrow in ionic ones."}, "notes": ["HSE06's band edges were sought on its k-mesh, at points where the ground state's bands lie at or near their edges, and where its own levels pointed to a narrower gap. So a place that symmetry doesn't fix is usually taken from those bands, and is only rough.", "The change that spin–orbit coupling makes to the gap is from HSE06 made self-consistent with it.", "Coordinates of k are in the reciprocal axes of the conventional cell."], "caution": "The crystal's structure or ground state is in some doubt; see the notes after the results.", "structure": {"cell": {"a": 3.756, "c": 30.317}, "sites": [["Hg", "3a", 0, 0, 0], ["Cd", "3b", 0, 0, 0.5], ["Cl", "6c", 0, 0, 0.1179]], "relaxed_in": "r²SCAN+rVV10", "starting_structure": "a calculated one from the Alexandria database"}, "values": {"band_gap_eV": 1.73, "gap_type": "indirect", "valence_top_at": "near k = (0.33, 0.33, 0)", "conduction_bottom_at": "zone-boundary point k = (0, 0, 1.5)", "least_direct_gap_eV": 2.92, "least_direct_gap_at": "zone-boundary point k = (0.5, 0, 0.5)", "band_gap_with_spin_orbit_eV": 1.74, "least_direct_gap_with_spin_orbit_eV": 2.85}, "ground_state": {"method": "r²SCAN+rVV10", "program": "dft", "energy_above_hull_meV_per_atom": 108, "band_gap_eV": 1.48, "band_gap_with_spin_orbit_eV": 1.49, "magnetic_order": "none"}, "notes_on_the_results": {"notes": ["The remaining notes are on the crystal's structure and ground state.", "The crystal's strongest bonds, judged by their lengths, formed layers before its relaxation, and now form a three-dimensional network."]}, "run_times": {"this_property": ["HSE06 single point with band energies, 2 runs (4 atoms): 6 s (49 k-points, bands at 3 k-points) and 9 s (144 k-points, bands at 2 k-points) on 16 vCPUs (AMD EPYC).", "HSE06+SOC single point with band energies (4 atoms, 49 k-points, bands at 3 k-points): 26 s on 16 vCPUs (AMD EPYC).", "Together these used 11 vCPU-minutes."]}}